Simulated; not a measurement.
{"material": "Au on InAs(001)", "family": "semiconductors under one contact", "design": {"semiconductor": "InAs", "face": "(001)", "contact": "Au"}, "name": "Au on InAs(001)", "semiconductor": "InAs", "semiconductor_face": "(001)", "contact": "Au", "contact_structure": "fcc", "contact_space_group": "Fm-3m", "spin": "none, so any magnetic order is left out", "terminating_element": null, "segregated_element": null, "method": "Periodic cells of alternating semiconductor and contact, each with two interfaces and its own orientation of the contact, which takes the strain. The learned potential PET-MAD chose each cell's endings and arrangement. Our DFT code then relaxed all but the semiconductor's middle in r²SCAN (PAW, 480 eV). A barrier joins r²SCAN's Fermi level to the bulk's HSE06 band edges through the electrostatic potential in that middle, with spin–orbit coupling in the valence edge. It and the interface energy are means of the cell's two interfaces. The interface energy is against the bulk semiconductor and the strained contact, whose strain energy is the learned potential's, at the chemical potentials given, which are in the middle of any range that is left free, and against the pure element for any added atoms. That with no reservoir has each cell at the potentials that favour it least, of those that the two crystals allow. A relaxation has settled once its forces are under 0.12 eV/Å and the next step promises under 0.03 eV, or once they are under 0.35 eV/Å and two steps have gained under 0.03 eV.", "check_against_measurements": {"summary": "The calculated electron barriers were compared with 84 published values, for cleanly laid metals and a few silicides on 16 semiconductors, and their difference between two semiconductors under one contact was 0.42 eV off (root mean square), or 0.38 eV without two partly finished cases. Diamond, SiC, GaN and ZnO were then set aside, as their barriers had been 0.6 to 1.2 eV off in separate checks of changing the contact, and on the other eleven it was 0.30 eV off, against 0.58 eV for predicting none, with barriers that were 0.16 eV too low on average, and nearly 0.4 eV on ZnS, ZnTe and CdTe. The difference between two contacts on one III–V crystal was worse than predicting none, and so was that between two nitrides or other such compounds on Si or Ge. On Ge, counting a later comparison, six of the seven contacts that were calculated under 0.35 eV measure 0.49 to 0.60. The ordered alloys, InAs, GaSb, AlSb, AlP, BP, BAs, BeTe, CdSe, the polar faces of CdS, compound contacts on any of these but Si and Ge, hole barriers, interface energies and the effect of changing the face are unchecked.", "properties": {"electron barrier": {"bar": "missed, with an error in a change of 0.42 eV, against a bar of 0.40 and 1.50 for predicting no change, once two partly finished cases are counted", "least_change_taken_as_resolved": "0.45 eV"}}, "failed": {"a barrier's change between two contacts on one III–V crystal": "an error in a change of 0.22 eV, against a bar of 0.40 and 0.17 for predicting no change", "a barrier's change between two nitrides or other such compounds on Si or Ge": "an error in a change of 0.36 eV, against a bar of 0.40 and 0.26 for predicting no change"}}, "notes": ["arsenic's chemical potential is against its layers as r²SCAN relaxed them, which lie much further apart than in grey arsenic", "every interface is clean and at 0 K; the search lets the outer 3 to 4 Å of each crystal mix, which for a reactive metal can take up most or all of the contact, as that may be only 11 Å thick", "the search is short and can miss the lowest arrangement, and the barriers have no image lowering or band bending", "the k-mesh is shifted to leave out the zone's centre, so states at a band's very edge aren't sampled; a negative barrier means that the Fermi level lies in the band, and its size is rough", "VASP supplied the band edges' small steps from the k-mesh to the true extrema, and the spin–orbit shift"], "caution": "Some of these results are doubtful; see the notes after them.", "electron_barrier_eV": -0.33, "hole_barrier_eV": 0.58, "hse06_band_gap_eV": 0.25, "interface_energy_J_per_m2": null, "interface_energy_with_no_reservoir_J_per_m2": null, "values_are": "means over the cells", "cells_without_a_result": 0, "barrier_standard_error_eV": 0.07, "barrier_standard_error_is": "from the 0.14 eV by which such a contact's cells usually scatter", "chemical_potentials_against_the_elements_eV": {"In": -0.39, "As": -0.39, "Au": 0.0}, "cells": [{"contact_face": "(110)", "contact_strains_percent": [4.7, -1.3], "area_angstrom2": 74.6, "formula": "As32Au53In38", "electron_barrier_eV": -0.29, "hole_barrier_eV": 0.54, "interface_energy_J_per_m2": null, "rough_electron_barriers_at_the_semiconductors_upper_and_lower_faces_from_the_field_in_its_middle_eV": [-0.41, -0.16], "k_mesh": [4, 4, 1], "largest_force_eV_per_angstrom": 0.029, "relaxation_settled": true, "thickest_mixed_layer_angstrom": 0.1, "contact_atoms": 53, "contact_atoms_over_3.6_angstrom_from_the_semiconductors": 34, "structure_from_the_learned_potential": {"lattice_angstrom": [[8.638, 0.0, 0.0], [0.0, 8.638, 0.0], [2.169, -2.857, 39.87]], "species": ["Au", "Au", "Au", "Au", "Au", "Au", "Au", "Au", "Au", "Au", "Au", "Au", "Au", "Au", "In", "Au", "Au", "In", "In", "In", "In", "As", "As", "As", "As", "In", "In", "In", "In", "As", "As", "As", "As", "In", "In", "In", "In", "As", "As", "As", "As", "In", "In", "In", "In", "As", "As", "As", "As", "In", "In", "In", "In", "As", "As", "As", "As", "In", "In", "In", "In", "As", "As", "As", "As", "In", "In", "In", "In", "As", "As", "As", "As", "In", "In", "In", "In", "As", "As", "As", "As", "In", "In", "In", "In", "In", "Au", "Au", "Au", "Au", "Au", "Au", "Au", "Au", "Au", "Au", "Au", "Au", "Au", "Au", "Au", "Au", "Au", "Au", "Au", "Au", "Au", "Au", "Au", "Au", "Au", "Au", "Au", "Au", "Au", "Au", "Au", "Au", "Au", "Au", "Au", "Au", "Au"], "cartesian_positions_angstrom": [[4.319, 8.629, -15.93], [-0.005, 5.71, -15.91], [-0.0, 2.867, -15.972], [4.317, 2.886, -15.969], [4.318, 5.718, -15.908], [-0.005, 8.619, -15.743], [6.513, 7.201, -14.358], [6.502, 1.402, -14.402], [2.111, 7.206, -14.341], [2.126, 1.404, -14.401], [2.182, 4.3, -14.391], [6.45, 4.297, -14.393], [-0.008, 5.796, -13.092], [-0.005, 2.779, -13.137], [4.313, 8.62, -13.092], [4.312, 2.83, -13.01], [4.316, 5.769, -12.982], [6.573, 2.215, -11.491], [2.056, 6.403, -11.465], [6.567, 6.403, -11.464], [2.054, 2.216, -11.488], [6.491, 8.633, -10.019], [2.15, 8.633, -10.019], [2.163, 4.302, -9.863], [6.479, 4.3, -9.862], [4.319, -0.001, -8.455], [0.001, -0.003, -8.432], [4.319, 4.313, -8.343], [0.001, 4.312, -8.34], [4.32, 6.502, -6.883], [4.32, 2.127, -6.879], [0.001, 6.496, -6.875], [0.001, 2.131, -6.872], [6.478, 2.16, -5.344], [6.478, 6.478, -5.344], [2.16, 2.16, -5.344], [2.16, 6.478, -5.344], [6.478, 4.319, -3.818], [6.478, 0.0, -3.818], [2.16, 4.319, -3.818], [2.16, 0.0, -3.818], [0.0, 0.0, -2.29], [0.0, 4.319, -2.29], [4.319, 0.0, -2.29], [4.319, 4.319, -2.29], [0.0, 2.16, -0.764], [0.0, 6.478, -0.764], [4.319, 2.16, -0.764], [4.319, 6.478, -0.764], [2.16, 6.478, 0.764], [2.16, 2.16, 0.764], [6.478, 6.478, 0.764], [6.478, 2.16, 0.764], [2.16, 0.0, 2.29], [2.16, 4.319, 2.29], [6.478, 0.0, 2.29], [6.478, 4.319, 2.29], [4.319, 4.319, 3.818], [4.319, 0.0, 3.818], [0.0, 4.319, 3.818], [0.0, 0.0, 3.818], [4.319, 6.478, 5.344], [4.319, 2.16, 5.344], [0.0, 6.478, 5.344], [0.0, 2.16, 5.344], [6.476, 2.182, 6.86], [6.475, 6.468, 6.859], [2.16, 2.182, 6.859], [2.161, 6.466, 6.859], [2.168, 8.642, 8.362], [6.466, 8.643, 8.364], [6.475, 4.325, 8.437], [2.165, 4.324, 8.438], [8.636, 0.006, 9.832], [4.315, 0.01, 9.878], [0.001, 4.33, 9.95], [4.321, 4.33, 9.969], [8.633, 2.125, 11.457], [8.628, 6.528, 11.464], [4.307, 6.521, 11.523], [4.315, 2.136, 11.522], [6.518, 1.693, 12.967], [6.509, 6.983, 12.965], [2.104, 6.966, 12.974], [2.11, 1.705, 12.968], [4.336, 4.331, 14.079], [0.025, 4.338, 14.148], [2.146, 0.015, 15.123], [6.504, 0.013, 15.129], [6.504, 2.894, 15.373], [6.502, 5.773, 15.369], [2.174, 5.774, 15.386], [2.171, 2.896, 15.377], [4.331, 7.226, 16.635], [4.329, 1.437, 16.624], [0.012, 1.426, 16.667], [0.012, 7.237, 16.679], [4.33, 4.333, 16.959], [0.013, 4.333, 16.931], [2.192, 0.009, 18.041], [6.469, 0.014, 18.043], [6.488, 2.876, 18.24], [6.488, 5.795, 18.232], [2.17, 5.79, 18.258], [2.17, 2.871, 18.239], [4.325, 7.216, 19.62], [0.014, 7.22, 19.627], [4.33, 1.44, 19.594], [0.008, 1.435, 19.6], [4.323, 4.331, 19.786], [0.014, 4.331, 19.736], [2.171, 0.004, 20.995], [6.486, 0.008, 20.995], [2.166, 2.878, 21.103], [6.488, 2.884, 21.106], [2.168, 5.778, 21.156], [6.489, 5.781, 21.09], [0.01, 1.438, 22.496], [4.325, 1.44, 22.497], [0.02, 4.329, 22.604], [4.313, 4.33, 22.637], [0.018, 7.206, 22.542], [4.32, 7.207, 22.542]]}, "structure_relaxed_in_r2scan": {"lattice_angstrom": [[8.638, 0.0, 0.0], [0.0, 8.638, 0.0], [2.173, -2.943, 39.849]], "species": ["Au", "Au", "Au", "Au", "Au", "Au", "Au", "Au", "Au", "Au", "Au", "Au", "Au", "Au", "In", "Au", "Au", "In", "In", "In", "In", "As", "As", "As", "As", "In", "In", "In", "In", "As", "As", "As", "As", "In", "In", "In", "In", "As", "As", "As", "As", "In", "In", "In", "In", "As", "As", "As", "As", "In", "In", "In", "In", "As", "As", "As", "As", "In", "In", "In", "In", "As", "As", "As", "As", "In", "In", "In", "In", "As", "As", "As", "As", "In", "In", "In", "In", "As", "As", "As", "As", "In", "In", "In", "In", "In", "Au", "Au", "Au", "Au", "Au", "Au", "Au", "Au", "Au", "Au", "Au", "Au", "Au", "Au", "Au", "Au", "Au", "Au", "Au", "Au", "Au", "Au", "Au", "Au", "Au", "Au", "Au", "Au", "Au", "Au", "Au", "Au", "Au", "Au", "Au", "Au", "Au"], "cartesian_positions_angstrom": [[4.315, 8.662, -15.934], [-0.005, 5.732, -15.944], [-0.006, 2.9, -16.02], [4.317, 2.901, -16.008], [4.32, 5.743, -15.932], [-0.004, 8.652, -15.776], [6.51, 7.215, -14.382], [6.497, 1.413, -14.432], [2.118, 7.228, -14.345], [2.133, 1.421, -14.424], [2.185, 4.311, -14.42], [6.446, 4.309, -14.417], [-0.007, 5.799, -13.131], [-0.008, 2.78, -13.181], [4.33, 8.647, -13.07], [4.319, 2.844, -13.01], [4.314, 5.791, -13.004], [6.594, 2.205, -11.51], [2.063, 6.378, -11.482], [6.563, 6.379, -11.485], [2.038, 2.202, -11.518], [6.502, 8.62, -10.004], [2.134, 8.62, -10.006], [2.162, 4.282, -9.856], [6.472, 4.287, -9.851], [4.318, -0.011, -8.473], [-0.001, -0.016, -8.427], [4.317, 4.303, -8.345], [-0.001, 4.3, -8.351], [4.318, 6.498, -6.873], [4.318, 2.117, -6.868], [0.0, 6.484, -6.861], [0.0, 2.124, -6.857], [6.478, 2.16, -5.344], [6.478, 6.478, -5.344], [2.16, 2.16, -5.344], [2.16, 6.478, -5.344], [6.478, 4.319, -3.818], [6.478, 0.0, -3.818], [2.16, 4.319, -3.818], [2.16, 0.0, -3.818], [0.0, 0.0, -2.29], [0.0, 4.319, -2.29], [4.319, 0.0, -2.29], [4.319, 4.319, -2.29], [0.0, 2.16, -0.764], [0.0, 6.478, -0.764], [4.319, 2.16, -0.764], [4.319, 6.478, -0.764], [2.16, 6.478, 0.764], [2.16, 2.16, 0.764], [6.478, 6.478, 0.764], [6.478, 2.16, 0.764], [2.16, 0.0, 2.29], [2.16, 4.319, 2.29], [6.478, 0.0, 2.29], [6.478, 4.319, 2.29], [4.319, 4.319, 3.818], [4.319, 0.0, 3.818], [0.0, 4.319, 3.818], [0.0, 0.0, 3.818], [4.319, 6.478, 5.344], [4.319, 2.16, 5.344], [0.0, 6.478, 5.344], [0.0, 2.16, 5.344], [6.478, 2.19, 6.87], [6.478, 6.47, 6.87], [2.16, 2.189, 6.869], [2.16, 6.469, 6.87], [2.162, 8.65, 8.351], [6.475, 8.651, 8.352], [6.475, 4.332, 8.439], [2.163, 4.331, 8.438], [8.638, 0.014, 9.856], [4.318, 0.03, 9.866], [0.001, 4.334, 9.978], [4.318, 4.343, 9.992], [8.641, 2.13, 11.465], [8.635, 6.54, 11.472], [4.311, 6.566, 11.488], [4.321, 2.138, 11.501], [6.513, 1.721, 13.0], [6.498, 6.954, 12.999], [2.127, 6.984, 13.006], [2.131, 1.662, 12.989], [4.335, 4.362, 14.138], [0.016, 4.325, 14.192], [2.141, 0.017, 15.173], [6.509, 0.017, 15.15], [6.495, 2.913, 15.405], [6.503, 5.756, 15.403], [2.16, 5.755, 15.407], [2.171, 2.916, 15.387], [4.33, 7.218, 16.652], [4.327, 1.442, 16.627], [0.013, 1.43, 16.68], [0.009, 7.232, 16.709], [4.326, 4.335, 17.016], [0.008, 4.334, 16.998], [2.192, 0.008, 18.062], [6.465, 0.021, 18.063], [6.491, 2.868, 18.275], [6.491, 5.805, 18.27], [2.166, 5.787, 18.294], [2.169, 2.855, 18.266], [4.325, 7.202, 19.616], [0.018, 7.211, 19.62], [4.332, 1.44, 19.596], [0.01, 1.436, 19.592], [4.323, 4.33, 19.814], [0.014, 4.332, 19.774], [2.175, -0.008, 20.957], [6.486, 0.004, 20.964], [2.171, 2.864, 21.085], [6.487, 2.878, 21.1], [2.17, 5.76, 21.151], [6.487, 5.776, 21.094], [0.01, 1.403, 22.46], [4.331, 1.399, 22.474], [0.024, 4.292, 22.601], [4.312, 4.292, 22.638], [0.019, 7.177, 22.504], [4.322, 7.177, 22.515]]}}, {"contact_face": "(100)", "contact_strains_percent": [4.7, 4.7], "area_angstrom2": 37.3, "formula": "As16Au28In18", "electron_barrier_eV": -0.32, "hole_barrier_eV": 0.57, "interface_energy_J_per_m2": null, "k_mesh": [4, 4, 1], "largest_force_eV_per_angstrom": 0.019, "relaxation_settled": true, "thickest_mixed_layer_angstrom": 0.0, "contact_atoms": 28, "contact_atoms_over_3.6_angstrom_from_the_semiconductors": 20, "structure_from_the_learned_potential": {"lattice_angstrom": [[4.319, 4.319, 0.0], [-4.319, 4.319, 0.0], [0.014, -4.28, 39.851]], "species": ["Au", "Au", "Au", "Au", "Au", "Au", "Au", "Au", "In", "In", "As", "As", "In", "In", "As", "As", "In", "In", "As", "As", "In", "In", "As", "As", "In", "In", "As", "As", "In", "In", "As", "As", "In", "In", "As", "As", "In", "In", "As", "As", "In", "In", "Au", "Au", "Au", "Au", "Au", "Au", "Au", "Au", "Au", "Au", "Au", "Au", "Au", "Au", "Au", "Au", "Au", "Au", "Au", "Au"], "cartesian_positions_angstrom": [[-0.002, 4.3, -15.322], [-0.003, 8.619, -15.321], [2.156, 6.461, -15.311], [-2.163, 6.462, -15.31], [-2.16, 4.303, -13.433], [2.158, 4.304, -13.433], [-0.003, 6.457, -13.287], [-0.004, 2.139, -13.287], [-2.164, 6.465, -11.522], [2.155, 6.465, -11.521], [2.159, 4.306, -9.942], [-2.16, 4.306, -9.941], [-0.002, 4.314, -8.395], [4.317, 4.314, -8.395], [0.001, 2.155, -6.879], [0.001, 6.474, -6.879], [-2.16, 2.16, -5.344], [2.16, 2.16, -5.344], [-2.16, 4.319, -3.818], [2.16, 4.319, -3.818], [4.319, 4.319, -2.29], [0.0, 4.319, -2.29], [0.0, 2.16, -0.764], [0.0, 6.478, -0.764], [-2.16, 2.16, 0.764], [2.16, 2.16, 0.764], [-2.16, 4.319, 2.29], [2.16, 4.319, 2.29], [4.319, 4.319, 3.818], [0.0, 4.319, 3.818], [0.0, 2.16, 5.344], [0.0, 6.478, 5.344], [2.159, 6.484, 6.864], [-2.16, 6.484, 6.864], [2.16, 4.324, 8.4], [-2.158, 4.324, 8.4], [0.001, 0.009, 9.914], [0.0, 4.328, 9.914], [-0.001, 2.167, 11.462], [-0.001, 6.487, 11.462], [2.157, 2.18, 13.041], [-2.162, 2.18, 13.041], [-2.152, 4.339, 14.806], [2.166, 4.339, 14.806], [0.002, 6.502, 14.95], [0.002, 2.184, 14.95], [-2.156, 2.179, 16.826], [2.164, 2.179, 16.826], [0.006, 0.022, 16.84], [0.006, 4.341, 16.84], [0.006, 2.181, 18.752], [-2.154, 4.34, 18.761], [2.166, 4.339, 18.761], [0.006, 6.5, 18.752], [0.008, 0.021, 20.685], [-2.152, 2.181, 20.685], [2.167, 2.181, 20.685], [0.008, 4.34, 20.685], [0.009, 6.499, 22.609], [2.169, 4.341, 22.617], [-2.15, 4.34, 22.617], [0.009, 2.18, 22.609]]}, "structure_relaxed_in_r2scan": {"lattice_angstrom": [[4.319, 4.319, 0.0], [-4.319, 4.319, 0.0], [0.013, -4.28, 39.872]], "species": ["Au", "Au", "Au", "Au", "Au", "Au", "Au", "Au", "In", "In", "As", "As", "In", "In", "As", "As", "In", "In", "As", "As", "In", "In", "As", "As", "In", "In", "As", "As", "In", "In", "As", "As", "In", "In", "As", "As", "In", "In", "As", "As", "In", "In", "Au", "Au", "Au", "Au", "Au", "Au", "Au", "Au", "Au", "Au", "Au", "Au", "Au", "Au", "Au", "Au", "Au", "Au", "Au", "Au"], "cartesian_positions_angstrom": [[-0.004, 4.304, -15.352], [-0.004, 8.622, -15.352], [2.156, 6.463, -15.339], [-2.163, 6.463, -15.338], [-2.162, 4.305, -13.459], [2.157, 4.305, -13.459], [-0.002, 6.465, -13.299], [-0.002, 2.146, -13.299], [-2.162, 6.469, -11.51], [2.156, 6.469, -11.51], [2.159, 4.311, -9.907], [-2.16, 4.311, -9.907], [-0.0, 4.316, -8.382], [4.319, 4.316, -8.382], [-0.0, 2.156, -6.86], [-0.0, 6.475, -6.86], [-2.16, 2.16, -5.344], [2.16, 2.16, -5.344], [-2.16, 4.319, -3.818], [2.16, 4.319, -3.818], [4.319, 4.319, -2.29], [0.0, 4.319, -2.29], [0.0, 2.16, -0.764], [0.0, 6.478, -0.764], [-2.16, 2.16, 0.764], [2.16, 2.16, 0.764], [-2.16, 4.319, 2.29], [2.16, 4.319, 2.29], [4.319, 4.319, 3.818], [0.0, 4.319, 3.818], [0.0, 2.16, 5.344], [0.0, 6.478, 5.344], [2.159, 6.483, 6.864], [-2.16, 6.483, 6.864], [2.16, 4.324, 8.379], [-2.159, 4.324, 8.379], [0.0, 0.008, 9.898], [0.0, 4.326, 9.898], [0.0, 2.168, 11.421], [0.0, 6.487, 11.421], [2.16, 2.175, 13.022], [-2.158, 2.175, 13.022], [-2.156, 4.336, 14.81], [2.163, 4.336, 14.81], [0.003, 6.499, 14.97], [0.003, 2.18, 14.97], [-2.155, 2.178, 16.848], [2.164, 2.178, 16.848], [0.005, 0.021, 16.861], [0.005, 4.34, 16.861], [0.006, 2.181, 18.759], [-2.154, 4.339, 18.767], [2.165, 4.339, 18.767], [0.006, 6.5, 18.759], [0.007, 0.022, 20.69], [-2.152, 2.181, 20.69], [2.167, 2.181, 20.69], [0.007, 4.341, 20.69], [0.009, 6.501, 22.613], [2.168, 4.341, 22.621], [-2.151, 4.341, 22.621], [0.009, 2.182, 22.613]]}}, {"contact_face": "(100)", "contact_strains_percent": [-1.3, -1.3], "area_angstrom2": 74.6, "formula": "As32Au65In36", "electron_barrier_eV": -0.41, "hole_barrier_eV": 0.66, "interface_energy_J_per_m2": null, "k_mesh": [4, 4, 1], "largest_force_eV_per_angstrom": 0.05, "relaxation_settled": true, "thickest_mixed_layer_angstrom": 0.0, "contact_atoms": 65, "contact_atoms_over_3.6_angstrom_from_the_semiconductors": 45, "structure_from_the_learned_potential": {"lattice_angstrom": [[8.638, 0.0, 0.0], [0.0, 8.638, 0.0], [3.494, 0.672, 41.709]], "species": ["Au", "Au", "Au", "Au", "Au", "Au", "Au", "Au", "Au", "Au", "Au", "Au", "Au", "Au", "Au", "Au", "Au", "Au", "Au", "In", "In", "In", "In", "As", "As", "As", "As", "In", "In", "In", "In", "As", "As", "As", "As", "In", "In", "In", "In", "As", "As", "As", "As", "In", "In", "In", "In", "As", "As", "As", "As", "In", "In", "In", "In", "As", "As", "As", "As", "In", "In", "In", "In", "As", "As", "As", "As", "In", "In", "In", "In", "As", "As", "As", "As", "In", "In", "In", "In", "As", "As", "As", "As", "In", "In", "In", "In", "Au", "Au", "Au", "Au", "Au", "Au", "Au", "Au", "Au", "Au", "Au", "Au", "Au", "Au", "Au", "Au", "Au", "Au", "Au", "Au", "Au", "Au", "Au", "Au", "Au", "Au", "Au", "Au", "Au", "Au", "Au", "Au", "Au", "Au", "Au", "Au", "Au", "Au", "Au", "Au", "Au", "Au", "Au", "Au", "Au", "Au"], "cartesian_positions_angstrom": [[4.313, 6.566, -15.937], [4.314, 3.689, -15.904], [4.313, 0.789, -15.892], [1.421, 6.561, -15.868], [7.206, 6.561, -15.866], [1.399, 0.81, -15.774], [1.394, 3.686, -15.78], [7.224, 0.811, -15.77], [7.233, 3.686, -15.776], [2.904, 2.204, -13.783], [5.713, 2.204, -13.777], [2.888, 5.146, -13.779], [5.736, 5.146, -13.774], [5.717, 8.011, -13.734], [2.906, 8.013, -13.735], [8.63, 7.984, -13.575], [8.631, 5.129, -13.54], [8.628, 2.234, -13.442], [4.307, 3.674, -11.78], [1.738, 6.528, -11.658], [6.886, 6.53, -11.655], [1.751, 2.137, -11.342], [6.865, 2.143, -11.339], [2.13, 4.406, -9.993], [6.513, 4.41, -9.986], [2.108, 8.574, -9.954], [6.526, 8.575, -9.952], [4.316, 8.624, -8.454], [4.318, 4.336, -8.425], [-0.002, 8.595, -8.356], [8.638, 4.305, -8.348], [4.32, 6.488, -6.892], [4.32, 2.155, -6.928], [0.001, 6.458, -6.844], [0.001, 2.131, -6.873], [6.478, 2.16, -5.344], [6.478, 6.478, -5.344], [2.16, 2.16, -5.344], [2.16, 6.478, -5.344], [6.478, 4.319, -3.818], [6.478, 0.0, -3.818], [2.16, 4.319, -3.818], [2.16, 0.0, -3.818], [0.0, 0.0, -2.29], [0.0, 4.319, -2.29], [4.319, 0.0, -2.29], [4.319, 4.319, -2.29], [0.0, 2.16, -0.764], [0.0, 6.478, -0.764], [4.319, 2.16, -0.764], [4.319, 6.478, -0.764], [2.16, 6.478, 0.764], [2.16, 2.16, 0.764], [6.478, 6.478, 0.764], [6.478, 2.16, 0.764], [2.16, 0.0, 2.29], [2.16, 4.319, 2.29], [6.478, 0.0, 2.29], [6.478, 4.319, 2.29], [4.319, 4.319, 3.818], [4.319, 0.0, 3.818], [0.0, 4.319, 3.818], [0.0, 0.0, 3.818], [4.319, 6.478, 5.344], [4.319, 2.16, 5.344], [0.0, 6.478, 5.344], [0.0, 2.16, 5.344], [6.476, 2.187, 6.872], [6.477, 6.463, 6.871], [2.159, 2.192, 6.85], [2.159, 6.457, 6.847], [2.171, 8.641, 8.33], [6.5, 8.642, 8.381], [2.146, 4.326, 8.422], [6.481, 4.326, 8.468], [4.316, 0.006, 9.837], [0.044, 0.014, 9.849], [4.294, 4.327, 9.954], [0.016, 4.336, 9.985], [0.046, 2.117, 11.463], [0.048, 6.554, 11.467], [4.208, 2.124, 11.49], [4.212, 6.52, 11.509], [6.471, 1.802, 12.841], [6.482, 6.927, 12.849], [2.09, 1.772, 13.163], [2.087, 6.936, 13.168], [4.956, 4.376, 13.276], [6.386, 0.046, 14.952], [3.49, 0.041, 15.057], [0.631, 0.037, 15.081], [0.613, 2.953, 15.24], [0.609, 5.763, 15.245], [3.479, 2.94, 15.271], [6.416, 2.965, 15.273], [3.476, 5.786, 15.285], [6.418, 5.772, 15.293], [7.805, 1.449, 17.273], [4.933, 1.442, 17.284], [4.932, 7.279, 17.293], [7.81, 7.273, 17.285], [2.059, 1.468, 17.371], [2.059, 7.251, 17.375], [7.832, 4.355, 17.398], [4.931, 4.356, 17.408], [2.056, 4.357, 17.442], [0.608, 2.906, 19.502], [0.603, 0.042, 19.446], [0.609, 5.806, 19.499], [6.373, 2.901, 19.47], [6.369, 0.043, 19.436], [6.373, 5.812, 19.466], [3.5, 2.906, 19.507], [3.5, 0.043, 19.476], [3.5, 5.808, 19.505], [7.807, 1.477, 21.594], [7.807, 7.244, 21.578], [7.807, 4.354, 21.609], [4.928, 1.478, 21.612], [4.929, 7.245, 21.599], [4.931, 4.354, 21.617], [2.055, 1.477, 21.622], [2.055, 7.246, 21.609], [2.057, 4.354, 21.635], [6.356, 0.048, 23.71], [6.356, 5.792, 23.71], [6.352, 2.915, 23.746], [3.489, 0.052, 23.767], [3.491, 5.792, 23.747], [3.491, 2.918, 23.784], [0.619, 0.048, 23.715], [0.621, 5.794, 23.715], [0.626, 2.915, 23.75]]}, "structure_relaxed_in_r2scan": {"lattice_angstrom": [[8.638, 0.0, 0.0], [0.0, 8.638, 0.0], [3.58, 0.602, 41.589]], "species": ["Au", "Au", "Au", "Au", "Au", "Au", "Au", "Au", "Au", "Au", "Au", "Au", "Au", "Au", "Au", "Au", "Au", "Au", "Au", "In", "In", "In", "In", "As", "As", "As", "As", "In", "In", "In", "In", "As", "As", "As", "As", "In", "In", "In", "In", "As", "As", "As", "As", "In", "In", "In", "In", "As", "As", "As", "As", "In", "In", "In", "In", "As", "As", "As", "As", "In", "In", "In", "In", "As", "As", "As", "As", "In", "In", "In", "In", "As", "As", "As", "As", "In", "In", "In", "In", "As", "As", "As", "As", "In", "In", "In", "In", "Au", "Au", "Au", "Au", "Au", "Au", "Au", "Au", "Au", "Au", "Au", "Au", "Au", "Au", "Au", "Au", "Au", "Au", "Au", "Au", "Au", "Au", "Au", "Au", "Au", "Au", "Au", "Au", "Au", "Au", "Au", "Au", "Au", "Au", "Au", "Au", "Au", "Au", "Au", "Au", "Au", "Au", "Au", "Au", "Au", "Au"], "cartesian_positions_angstrom": [[4.278, 6.587, -15.924], [4.293, 3.722, -15.9], [4.286, 0.808, -15.912], [1.379, 6.577, -15.84], [7.176, 6.575, -15.835], [1.366, 0.813, -15.767], [1.373, 3.706, -15.76], [7.198, 0.826, -15.745], [7.196, 3.709, -15.734], [2.885, 2.19, -13.824], [5.672, 2.191, -13.8], [2.887, 5.161, -13.772], [5.69, 5.165, -13.76], [5.689, 8.004, -13.73], [2.905, 8.004, -13.736], [8.621, 7.98, -13.571], [8.62, 5.118, -13.559], [8.614, 2.228, -13.469], [4.275, 3.571, -11.802], [1.679, 6.518, -11.685], [6.888, 6.514, -11.691], [1.728, 2.12, -11.382], [6.839, 2.145, -11.386], [2.175, 4.41, -10.01], [6.554, 4.42, -9.977], [2.131, 8.56, -9.963], [6.531, 8.569, -9.964], [4.331, 8.626, -8.465], [4.353, 4.344, -8.434], [0.011, 8.59, -8.38], [8.67, 4.305, -8.366], [4.322, 6.494, -6.878], [4.323, 2.158, -6.915], [0.008, 6.459, -6.835], [0.007, 2.13, -6.868], [6.478, 2.16, -5.344], [6.478, 6.478, -5.344], [2.16, 2.16, -5.344], [2.16, 6.478, -5.344], [6.478, 4.319, -3.818], [6.478, 0.0, -3.818], [2.16, 4.319, -3.818], [2.16, 0.0, -3.818], [0.0, 0.0, -2.29], [0.0, 4.319, -2.29], [4.319, 0.0, -2.29], [4.319, 4.319, -2.29], [0.0, 2.16, -0.764], [0.0, 6.478, -0.764], [4.319, 2.16, -0.764], [4.319, 6.478, -0.764], [2.16, 6.478, 0.764], [2.16, 2.16, 0.764], [6.478, 6.478, 0.764], [6.478, 2.16, 0.764], [2.16, 0.0, 2.29], [2.16, 4.319, 2.29], [6.478, 0.0, 2.29], [6.478, 4.319, 2.29], [4.319, 4.319, 3.818], [4.319, 0.0, 3.818], [0.0, 4.319, 3.818], [0.0, 0.0, 3.818], [4.319, 6.478, 5.344], [4.319, 2.16, 5.344], [0.0, 6.478, 5.344], [0.0, 2.16, 5.344], [6.477, 2.196, 6.889], [6.477, 6.478, 6.891], [2.157, 2.201, 6.866], [2.158, 6.474, 6.869], [2.151, 8.663, 8.338], [6.48, 8.662, 8.39], [2.125, 4.339, 8.426], [6.459, 4.339, 8.472], [4.293, 0.038, 9.879], [0.023, 0.028, 9.891], [4.267, 4.365, 9.992], [-0.009, 4.351, 10.018], [0.034, 2.14, 11.492], [0.028, 6.564, 11.496], [4.185, 2.171, 11.541], [4.18, 6.576, 11.525], [6.465, 1.763, 12.915], [6.453, 6.92, 12.922], [2.07, 1.724, 13.224], [2.071, 6.922, 13.234], [5.024, 4.339, 13.327], [6.372, 0.036, 15.021], [3.493, 0.041, 15.101], [0.642, 0.035, 15.127], [0.621, 2.956, 15.275], [0.62, 5.737, 15.28], [3.465, 2.943, 15.301], [6.429, 2.953, 15.346], [3.469, 5.758, 15.306], [6.416, 5.742, 15.342], [7.817, 1.44, 17.304], [4.93, 1.446, 17.308], [4.93, 7.268, 17.294], [7.818, 7.268, 17.289], [2.062, 1.458, 17.391], [2.063, 7.251, 17.384], [7.837, 4.358, 17.445], [4.922, 4.36, 17.448], [2.064, 4.352, 17.46], [0.617, 2.9, 19.501], [0.608, 0.033, 19.448], [0.618, 5.807, 19.494], [6.38, 2.892, 19.463], [6.374, 0.03, 19.423], [6.382, 5.817, 19.467], [3.508, 2.902, 19.514], [3.51, 0.035, 19.468], [3.506, 5.813, 19.501], [7.822, 1.465, 21.556], [7.825, 7.239, 21.543], [7.819, 4.34, 21.577], [4.944, 1.466, 21.575], [4.942, 7.238, 21.556], [4.952, 4.34, 21.585], [2.072, 1.46, 21.589], [2.071, 7.238, 21.571], [2.072, 4.342, 21.602], [6.383, 0.022, 23.633], [6.384, 5.768, 23.64], [6.378, 2.89, 23.68], [3.516, 0.025, 23.691], [3.518, 5.76, 23.677], [3.513, 2.897, 23.718], [0.666, 0.018, 23.645], [0.658, 5.769, 23.644], [0.666, 2.89, 23.674]]}}, {"contact_face": "(110)", "contact_strains_percent": [4.7, -1.3], "area_angstrom2": 74.6, "formula": "As32Au54In36", "electron_barrier_eV": -0.3, "hole_barrier_eV": 0.55, "interface_energy_J_per_m2": null, "k_mesh": [4, 2, 1], "largest_force_eV_per_angstrom": 0.031, "relaxation_settled": true, "thickest_mixed_layer_angstrom": 0.0, "contact_atoms": 54, "contact_atoms_over_3.6_angstrom_from_the_semiconductors": 36, "structure_from_the_learned_potential": {"lattice_angstrom": [[4.319, 4.319, 0.0], [-8.638, 8.638, 0.0], [-1.435, 1.476, 39.622]], "species": ["Au", "Au", "Au", "Au", "Au", "Au", "Au", "Au", "Au", "Au", "Au", "Au", "Au", "Au", "Au", "Au", "Au", "Au", "In", "In", "In", "In", "As", "As", "As", "As", "In", "In", "In", "In", "As", "As", "As", "As", "In", "In", "In", "In", "As", "As", "As", "As", "In", "In", "In", "In", "As", "As", "As", "As", "In", "In", "In", "In", "As", "As", "As", "As", "In", "In", "In", "In", "As", "As", "As", "As", "In", "In", "In", "In", "As", "As", "As", "As", "In", "In", "In", "In", "As", "As", "As", "As", "In", "In", "In", "In", "Au", "Au", "Au", "Au", "Au", "Au", "Au", "Au", "Au", "Au", "Au", "Au", "Au", "Au", "Au", "Au", "Au", "Au", "Au", "Au", "Au", "Au", "Au", "Au", "Au", "Au", "Au", "Au", "Au", "Au", "Au", "Au", "Au", "Au", "Au", "Au"], "cartesian_positions_angstrom": [[-0.009, 2.151, -16.252], [-5.768, 7.896, -16.189], [-2.903, 5.054, -16.178], [2.152, 4.31, -16.225], [-3.627, 10.049, -16.112], [-0.72, 7.224, -16.092], [-6.242, 10.406, -14.762], [-2.414, 2.54, -14.749], [-0.381, 4.663, -14.706], [-3.968, 12.603, -14.713], [-3.143, 7.593, -14.538], [-1.213, 9.678, -14.526], [-2.977, 5.063, -13.374], [-5.692, 7.898, -13.378], [2.141, 4.31, -13.39], [-3.947, 10.141, -13.22], [-0.007, 2.151, -13.245], [-0.393, 7.126, -13.213], [-6.308, 10.652, -11.709], [1.978, 6.603, -11.704], [-2.253, 10.742, -11.288], [-2.078, 6.513, -11.278], [2.16, 4.307, -10.162], [-6.474, 8.674, -9.918], [-2.164, 4.26, -9.916], [-2.16, 8.63, -9.765], [4.235, 4.371, -8.48], [0.082, 4.257, -8.478], [-4.263, 4.28, -8.301], [-4.377, 8.67, -8.302], [0.001, 2.154, -6.89], [0.01, 6.395, -6.886], [-4.318, 6.474, -6.858], [-4.328, 10.871, -6.888], [-6.478, 6.478, -5.344], [2.16, 2.16, -5.344], [-2.16, 2.16, -5.344], [-2.16, 6.478, -5.344], [-6.478, 8.638, -3.818], [2.16, 4.319, -3.818], [-2.16, 4.319, -3.818], [-2.16, 8.638, -3.818], [-4.319, 4.319, -2.29], [-4.319, 8.638, -2.29], [4.319, 4.319, -2.29], [0.0, 4.319, -2.29], [-4.319, 6.478, -0.764], [-4.319, 10.797, -0.764], [0.0, 2.16, -0.764], [0.0, 6.478, -0.764], [-2.16, 2.16, 0.764], [-2.16, 6.478, 0.764], [-6.478, 6.478, 0.764], [2.16, 2.16, 0.764], [-2.16, 4.319, 2.29], [-2.16, 8.638, 2.29], [-6.478, 8.638, 2.29], [2.16, 4.319, 2.29], [4.319, 4.319, 3.818], [0.0, 4.319, 3.818], [0.0, 8.638, 3.818], [-4.319, 8.638, 3.818], [0.0, 2.16, 5.344], [0.0, 6.478, 5.344], [-4.319, 6.478, 5.344], [-4.319, 10.797, 5.344], [-6.478, 6.472, 6.868], [2.163, 2.138, 6.859], [2.155, 6.512, 6.859], [-2.161, 6.494, 6.868], [2.158, 4.324, 8.352], [-6.399, 8.621, 8.413], [-2.24, 4.346, 8.416], [-2.159, 8.642, 8.424], [-4.295, 12.908, 9.811], [-0.027, 4.385, 9.812], [-4.262, 8.564, 10.007], [-4.378, 4.41, 10.012], [-0.005, 2.166, 11.273], [-4.279, 10.813, 11.436], [-0.045, 6.476, 11.441], [-4.325, 6.489, 11.695], [-6.535, 10.723, 12.794], [-2.11, 2.274, 12.799], [-2.026, 6.316, 13.232], [-6.633, 6.686, 13.236], [-2.173, 8.659, 14.763], [-1.516, 3.954, 14.741], [-7.146, 9.054, 14.744], [-4.328, 6.507, 14.895], [0.729, 5.704, 14.887], [-5.072, 11.622, 14.885], [-1.052, 1.216, 16.045], [1.038, 3.149, 16.053], [0.336, 8.302, 16.219], [-4.678, 9.028, 16.223], [-2.554, 11.066, 16.27], [-1.783, 6.256, 16.272], [-7.231, 9.366, 17.629], [-1.418, 3.635, 17.615], [-4.333, 6.511, 17.732], [0.734, 5.775, 17.69], [-5.06, 11.547, 17.699], [-2.172, 8.667, 17.769], [-1.804, 6.142, 19.141], [1.082, 3.251, 19.057], [-4.71, 9.03, 19.152], [-3.951, 3.99, 19.128], [-1.082, 1.103, 19.059], [-6.856, 6.876, 19.158], [-1.432, 3.615, 20.509], [-7.211, 9.383, 20.554], [-4.338, 6.521, 20.591], [0.727, 5.778, 20.543], [-5.048, 11.539, 20.583], [-2.179, 8.683, 20.631], [-1.082, 1.086, 21.982], [-6.861, 6.876, 22.08], [-3.972, 3.994, 22.0], [1.083, 3.259, 21.975], [-4.688, 9.033, 22.077], [-1.804, 6.165, 22.008]]}, "structure_relaxed_in_r2scan": {"lattice_angstrom": [[4.319, 4.319, 0.0], [-8.638, 8.638, 0.0], [-1.429, 1.474, 39.624]], "species": ["Au", "Au", "Au", "Au", "Au", "Au", "Au", "Au", "Au", "Au", "Au", "Au", "Au", "Au", "Au", "Au", "Au", "Au", "In", "In", "In", "In", "As", "As", "As", "As", "In", "In", "In", "In", "As", "As", "As", "As", "In", "In", "In", "In", "As", "As", "As", "As", "In", "In", "In", "In", "As", "As", "As", "As", "In", "In", "In", "In", "As", "As", "As", "As", "In", "In", "In", "In", "As", "As", "As", "As", "In", "In", "In", "In", "As", "As", "As", "As", "In", "In", "In", "In", "As", "As", "As", "As", "In", "In", "In", "In", "Au", "Au", "Au", "Au", "Au", "Au", "Au", "Au", "Au", "Au", "Au", "Au", "Au", "Au", "Au", "Au", "Au", "Au", "Au", "Au", "Au", "Au", "Au", "Au", "Au", "Au", "Au", "Au", "Au", "Au", "Au", "Au", "Au", "Au", "Au", "Au"], "cartesian_positions_angstrom": [[-0.014, 2.152, -16.279], [-5.777, 7.906, -16.227], [-2.91, 5.056, -16.197], [2.148, 4.312, -16.25], [-3.638, 10.046, -16.135], [-0.728, 7.232, -16.099], [-6.256, 10.406, -14.794], [-2.399, 2.544, -14.791], [-0.378, 4.671, -14.734], [-3.973, 12.601, -14.742], [-3.166, 7.598, -14.556], [-1.192, 9.668, -14.539], [-2.92, 5.066, -13.394], [-5.739, 7.896, -13.414], [2.152, 4.319, -13.426], [-3.975, 10.124, -13.236], [-0.012, 2.172, -13.235], [-0.356, 7.153, -13.206], [-6.32, 10.683, -11.704], [1.974, 6.591, -11.694], [-2.28, 10.735, -11.312], [-2.038, 6.509, -11.283], [2.159, 4.312, -10.107], [-6.483, 8.677, -9.92], [-2.15, 4.259, -9.89], [-2.161, 8.634, -9.757], [4.243, 4.366, -8.467], [0.082, 4.258, -8.456], [-4.264, 4.281, -8.312], [-4.38, 8.672, -8.32], [0.003, 2.151, -6.863], [0.007, 6.406, -6.865], [-4.319, 6.479, -6.852], [-4.327, 10.862, -6.867], [-6.478, 6.478, -5.344], [2.16, 2.16, -5.344], [-2.16, 2.16, -5.344], [-2.16, 6.478, -5.344], [-6.478, 8.638, -3.818], [2.16, 4.319, -3.818], [-2.16, 4.319, -3.818], [-2.16, 8.638, -3.818], [-4.319, 4.319, -2.29], [-4.319, 8.638, -2.29], [4.319, 4.319, -2.29], [0.0, 4.319, -2.29], [-4.319, 6.478, -0.764], [-4.319, 10.797, -0.764], [0.0, 2.16, -0.764], [0.0, 6.478, -0.764], [-2.16, 2.16, 0.764], [-2.16, 6.478, 0.764], [-6.478, 6.478, 0.764], [2.16, 2.16, 0.764], [-2.16, 4.319, 2.29], [-2.16, 8.638, 2.29], [-6.478, 8.638, 2.29], [2.16, 4.319, 2.29], [4.319, 4.319, 3.818], [0.0, 4.319, 3.818], [0.0, 8.638, 3.818], [-4.319, 8.638, 3.818], [0.0, 2.16, 5.344], [0.0, 6.478, 5.344], [-4.319, 6.478, 5.344], [-4.319, 10.797, 5.344], [-6.478, 6.482, 6.869], [2.162, 2.141, 6.867], [2.157, 6.506, 6.866], [-2.16, 6.492, 6.87], [2.161, 4.324, 8.354], [-6.411, 8.627, 8.4], [-2.229, 4.344, 8.395], [-2.164, 8.65, 8.394], [-4.295, 12.906, 9.836], [-0.024, 4.386, 9.829], [-4.266, 8.571, 9.999], [-4.376, 4.412, 9.989], [-0.002, 2.168, 11.273], [-4.275, 10.808, 11.442], [-0.05, 6.496, 11.415], [-4.324, 6.49, 11.641], [-6.537, 10.696, 12.826], [-2.118, 2.305, 12.809], [-2.037, 6.313, 13.219], [-6.598, 6.669, 13.235], [-2.154, 8.652, 14.756], [-1.489, 3.989, 14.734], [-7.163, 9.02, 14.76], [-4.318, 6.51, 14.944], [0.735, 5.757, 14.915], [-5.074, 11.576, 14.931], [-1.046, 1.195, 16.07], [1.026, 3.169, 16.07], [0.344, 8.3, 16.255], [-4.683, 9.023, 16.26], [-2.557, 11.051, 16.305], [-1.78, 6.27, 16.317], [-7.235, 9.357, 17.655], [-1.412, 3.629, 17.625], [-4.33, 6.508, 17.768], [0.734, 5.77, 17.718], [-5.053, 11.54, 17.744], [-2.171, 8.663, 17.8], [-1.811, 6.137, 19.169], [1.094, 3.245, 19.055], [-4.719, 9.028, 19.167], [-3.941, 3.99, 19.135], [-1.093, 1.103, 19.064], [-6.848, 6.868, 19.185], [-1.424, 3.601, 20.502], [-7.219, 9.39, 20.543], [-4.339, 6.522, 20.602], [0.728, 5.774, 20.542], [-5.04, 11.53, 20.6], [-2.192, 8.69, 20.645], [-1.082, 1.076, 21.975], [-6.865, 6.888, 22.089], [-3.974, 3.985, 21.978], [1.077, 3.266, 21.955], [-4.687, 9.021, 22.08], [-1.802, 6.175, 22.011]]}}], "notes_on_the_results": {"why_null": "Values of interface_energy_J_per_m2 and interface_energy_with_no_reservoir_J_per_m2 that aren't known to be sound are left out.", "notes": ["at electron barriers under 0.11 eV the Fermi level is inside r²SCAN's own conduction band, whose electrons may hold the barrier up", "the search could add or remove atoms at the chemical potentials given, as if from a reservoir"]}, "run_times": ["structure search with the learned potential PET-MAD, 5 runs (62 to 133 atoms): 345 to 817 s each on 16 vCPUs (AMD EPYC).", "r²SCAN relaxation in our DFT code, 4 runs (62 to 133 atoms): 99 to 249 s each on 16 vCPUs (AMD EPYC, Intel Xeon).", "r²SCAN single point in our DFT code (123 atoms): 1,632 s on 16 vCPUs (Intel Xeon).", "r²SCAN single point in our DFT code, 2 runs (62 to 122 atoms): 68 to 158 s each on 16 vCPUs (AMD EPYC).", "r²SCAN single point in our DFT code (133 atoms): 306 s on 60 vCPUs (AMD EPYC)."]}